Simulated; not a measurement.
{"formula": "LuMnO3", "space_group": "P6_3cm", "property": "refractive index and optical absorption", "method": {"name": "r²SCAN+U by independent particles, moved to HSE06's gap, without excitons, local fields, phonons or spin–orbit coupling", "program": "dft", "known_error": "We have no test on magnets, and in our tests on 54 other crystals with direct gaps over 1.2 eV, it missed the refractive index measured below the gap by 3% on average."}, "notes": ["r²SCAN puts lutetium's filled 4f level too high, so it may form the valence top here or mix into it, where a real crystal's doesn't.", "The onsets share the error of HSE06's gap. In our tests on 44 magnetic insulators of 3d metals, HSE06 missed the measured gap, mostly an edge of absorption, by 0.7 eV on average, and was usually too wide.", "The remaining notes are on the crystal's structure and ground state.", "In our tests on oxides, the gap in r²SCAN with a U missed measured ones by 0.5 eV on average, and was about as often too wide as too narrow.", "r²SCAN+U can choose the wrong magnetic order, or give one to a crystal that really has none."], "caution": "Some of these results are doubtful; see the notes after them.", "structure": {"cell": {"a": 6.03, "c": 11.391}, "sites": [["Lu", "2a", 0, 0, 0], ["Lu", "4b", "1/3", "2/3", 0.0462], ["Mn", "6c", 0.3335, 0, 0.2762], ["O", "2a", 0, 0, 0.3022], ["O", "4b", "1/3", "2/3", 0.2541], ["O", "6c", 0.304, 0, 0.1117], ["O", "6c", 0.3624, 0, 0.4403]], "relaxed_in": "r²SCAN+U (U = 1.7 eV on Mn)", "starting_structure": "a measured one from the Crystallography Open Database"}, "values": {"refractive_index_at_long_wavelengths": 2.11, "electronic_permittivity": 4.46, "refractive_index_at_589_nm": 2.21, "refractive_index_at_589_nm_by_polarisation": {"across c": 2.18, "along c": 2.27}, "birefringence_at_long_wavelengths": 0.122, "birefringence_at_589_nm": 0.101, "abbe_number": null, "onset_of_direct_absorption_at_1_per_μm_eV": 2.66, "onset_above_band_gap_eV": 0.01, "onset_of_direct_absorption_at_10_per_μm_eV": 3.96, "direct_absorption_at_589_nm_per_μm": 0, "efficiency_of_an_ideal_solar_cell_0.5_μm_thick_by_direct_absorption_percent": 9.5}, "ground_state": {"method": "r²SCAN+U", "program": "dft", "energy_above_hull_meV_per_atom": 0, "magnetic_order": "ferrimagnetic", "kind_of_order_is_decided_in_this_method": false}, "notes_on_the_results": {"notes": ["Every transition is moved up by 1.33 eV, which makes the least direct gap 2.64 eV, as in HSE06. That is also its band gap.", "The transition across r²SCAN+U's least direct gap, at Γ, is weak: its Kane energy 2|p|²/m is 0.36 eV, as a mean over polarisations (0.53 across c and 0.00 along c). No transition at that point up to 3.0 eV higher has a mean Kane energy of 1 eV.", "Some polarisation reaches 1 per μm at 2.64 eV, and at 3.42 eV all of them do, a spread of 0.78 eV. By axis, it is first reached at 2.65 eV across c and 3.42 eV along c.", "Up to 10 eV, the mean ε₂, smoothed by 0.1 eV, has peaks of 1.1 at 2.9 eV, 2.1 at 4.7 eV, 4.0 at 6.7 eV and 3.9 at 8.4 eV.", "The mean index rises by 0.1391 from 656 to 486 nm, for an Abbe number of 8.7, which doesn't count, since the crystal absorbs at or near those wavelengths.", "Sunlight (AM1.5G) offers 4.6 mA/cm² above the band gap of 2.64 eV, of which a film 500 nm thick on a mirror, with no reflection at its front, absorbs 4.4. With only the radiative loss of a perfect absorber with that gap, a film's efficiency would be 9.5%. That is as uncertain as the absorption near the edge.", "The shift exceeds the gap that it corrects, so the strength of the absorption near the edge is uncertain. Where that absorption is strong, the index is uncertain too, even at long wavelengths. In a magnet one shift for all transitions is crude, and those within an ion's own shell, which colour many such crystals, are missing. Its magnetic order, with its orbitals, has less symmetry than the given structure, and so adds to any difference between polarisations. Domains, or warmth, would average that part out.", "The order of its spins splits polarisations that the given structure makes alike, so the spread of the onsets is unsure, and the birefringence may owe something to that order.", "The remaining notes are on the crystal's structure and ground state.", "The magnetic order is undecided, since the lowest states are too close to rank with confidence.", "The gap depends on the order: in r²SCAN+U and on the same k-points, another state, with opposed spins and no net moment, has a gap that is 0.07 eV wider."]}, "run_times": {"this_property": ["HSE06 single point with band energies (30 atoms, 24 k-points, bands at 3 k-points, spin-polarised): 2.8 min on 16 vCPUs (AMD EPYC).", "r²SCAN+U single point with independent-particle optics (30 atoms, 144 k-points, 320 bands, k·p interpolation between the k-points, spin-polarised): 4.5 min on 16 vCPUs (AMD EPYC).", "r²SCAN+U single point with independent-particle optics (30 atoms, 144 k-points, 1 k-point for the optics, 98 empty bands, spin-polarised): 3.6 min on 16 vCPUs (AMD EPYC).", "Together these used 2.9 vCPU-hours."]}}